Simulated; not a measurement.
{"formula": "CsNiRuCl6", "space_group": "P312", "property": "effective masses", "method": {"name": "r²SCAN+U+rVV10 without spin–orbit coupling or phonons, as the bare bands' conductivity masses, averaged over each edge's carriers at 300 K", "program": "The DFT code and BoltzTraP2 26.3.1"}, "notes": ["A carrier's mass is the harmonic mean over directions.", "The distance to the next band is the least at one k-point, among the states within 0.1 eV of the edge.", "The masses are averaged over magnetic domains.", "The moments are held in their order, which a real crystal may have lost at 300 K. Another order, even of nearly the same energy, can halve or double a heavy mass.", "These masses can depend strongly on the U, and with the same U two codes differed by a quarter in one of our tests. Real carriers in such a crystal may hop as small polarons, which are left out.", "The remaining notes are on the crystal's structure and ground state.", "r²SCAN+U+rVV10 can choose the wrong magnetic order, or give one to a crystal that really has none."], "caution": "Some of these results are doubtful; see the notes after them.", "structure": {"cell": {"a": 6.153, "c": 7.85}, "sites": [["Cs", "1a", 0, 0, 0], ["Ni", "1d", "1/3", "2/3", 0.5], ["Ru", "1f", "2/3", "1/3", 0.5], ["Cl", "6l", 0.3657, 0.005, 0.3279]], "relaxed_in": "r²SCAN+U+rVV10 (U = 2.4 eV on Ni)", "starting_structure": "a calculated one from the Alexandria database"}, "values": {"electron_mass_mₑ": 27, "electron_masses_by_direction_mₑ": {"in the ab plane": 25, "along c": 33}, "electron_density_of_states_mass_mₑ": 11, "effective_density_of_conduction_states_at_300_K_per_cm3": 8.8e+20, "distance_to_the_next_conduction_band_of_its_spin_eV": 1.35, "hole_mass_mₑ": 13, "hole_masses_by_direction_mₑ": {"in the ab plane": 9.8, "along c": 45}, "hole_density_of_states_mass_mₑ": 10, "effective_density_of_valence_states_at_300_K_per_cm3": 8.1e+20, "distance_to_the_next_valence_band_of_its_spin_eV": 0.0}, "ground_state": {"method": "r²SCAN+U+rVV10", "program": "dft", "energy_above_hull_meV_per_atom": 58, "magnetic_order": "antiferromagnetic"}, "notes_on_the_results": {"notes": ["The gap of these bands, 0.64 eV, is well under HSE06's, 2.12, but HSE06 can overstate the gaps of such compounds, so either may be the nearer.", "The magnetic cell is twice as large as the crystal's primitive cell. That folds the bands, so the next band can be the same one, brought from another wavevector.", "The remaining notes are on the crystal's structure and ground state.", "In its magnetic order, a distortion strains the crystal by up to 0.6% and shifts atoms by up to 0.02 Å, which is averaged out in the structure that is given.", "The crystal has moments on Ru, which has no U, and in our tests on such compounds the gap in r²SCAN+U+rVV10 was typically a third of HSE06's.", "The ground state leaves out spin–orbit coupling, which is strong on Ru, and can change or remove the moments, and with them the order and any gap."], "on_the_method": {"known_error": "We have no test on magnets or on bands as narrow as its electrons' and holes', whose masses depend strongly on the functional and the U, and whose real carriers often hop as small polarons."}}, "run_times": {"this_property": ["r²SCAN+U+rVV10 single point with band energies, 4 runs (18 atoms, 96 k-points, spin-polarised): from 49 s (bands at 39 k-points) to 5.8 min (bands at 320 k-points) on 16 vCPUs (Intel Xeon), summing to 15 min.", "BoltzTraP2, band interpolation and Boltzmann transport (18 atoms, 10 bands, 196 irreducible k-points): 3 s on 4 vCPUs (AMD EPYC).", "Together these used 4.0 vCPU-hours."]}}